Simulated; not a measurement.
{"formula": "ErNiP", "space_group": "P6_3/mmc", "property": "electric field gradients and quadrupole couplings", "method": {"name": "r²SCAN", "program": "our DFT code", "known_error": "In our tests on 74 crystals, 83 quadrupole couplings of various elements lay typically 10% from the measured ones, and within 25% four times in five, though small ones can be far off."}, "notes": ["The gradients are for atoms at rest. Vzz is the tensor's principal value of largest size. A coupling is the size of eQVzz/h, for the isotope's tabulated quadrupole moment Q (Stone, IAEA, INDC(NDS)-0833, 2021). A site's number counts its element's sites in the structure's order.", "The gradient at Ni is less sure than the known error says. In our repeats of gradients over 0.3 × 10²¹ V/m² that passed our other checks, our DFT code's and VASP's sizes differed by over a quarter at 17 of 48 sites of Ni and 12 of 44 of Ir, against 4% of all others.", "In our tests on five metals of lanthanides with 4f in the core, each relaxed in both codes, our DFT code's and VASP's gradients at atoms other than the lanthanide and Pt differed by up to a quarter, and small ones and their asymmetries by more.", "Any hyperfine field from the 4f moments of Er is left out.", "The remaining notes are on the crystal's structure and ground state.", "Er is calculated as trivalent, with its 4f electrons held in the core, so their moment and levels are left out. Its PAW file is pslibrary's, regenerated with an added f projector that was set by agreement with VASP."], "caution": "Some of these results are doubtful; see the notes after them.", "structure": {"cell": {"a": 3.854, "c": 15.211}, "sites": [["Er", "2a", 0, 0, 0], ["Er", "2b", 0, 0, 0.25], ["Ni", "4f", "1/3", "2/3", 0.1295], ["P", "4f", "1/3", "2/3", 0.6224]], "relaxed_in": "r²SCAN", "starting_structure": "a calculated one from the Materials Project"}, "values": {"sites": {"Er1": {"Vzz_1e21_V_per_m2": null}, "Er2": {"Vzz_1e21_V_per_m2": null}, "Ni": {"Vzz_1e21_V_per_m2": 5.23, "asymmetry": 0.0, "Vzz_axis": "along c", "isotope": "61Ni", "quadrupole_coupling_size_MHz": 20.5, "highest_NQR_line_MHz": 10.2}, "P": {"Vzz_1e21_V_per_m2": -0.26, "asymmetry": 0.0}}}, "ground_state": {"method": "r²SCAN", "program": "our DFT code", "energy_above_hull_meV_per_atom": 0, "magnetic_order_without_4f_moments": "none"}, "notes_on_the_results": {"notes": ["In 10²¹ V/m², Vzz comes out as −1.87 (asymmetry 0.00) at Er1 and +0.77 (asymmetry 0.00) at Er2. That isn't given as a value, since the 4f electrons are frozen as a round shell, which leaves out their own gradient.", "By Löwdin's projections, Ni's d orbitals hold 8.90 electrons, and dxy + dx²−y² − (dxz + dyz)/2 − dz² is −0.08, with z along the axis of Vzz. These counts move charge from anions to cations, so they compare only between sites with like neighbours, and to about 0.03 electron. A positive imbalance makes Vzz more positive, but uneven p orbitals, which aren't counted, often outweigh it.", "At P, a coarser mesh of k-points may change the gradient by up to a quarter, or by 0.04 × 10²¹ V/m² where it is small."]}, "run_times": {"this_property": ["Our DFT code, r²SCAN single point with electric field gradients (12 atoms, 1,445 k-points): 12 s on 16 vCPUs (AMD EPYC).", "Our DFT code, r²SCAN single point with electric field gradients (12 atoms, 676 k-points): 25 s on 4 vCPUs (AMD EPYC).", "Our DFT code, r²SCAN single point (12 atoms, 676 k-points): 30 s on 4 vCPUs (AMD EPYC).", "Together these used 6.9 vCPU-minutes."]}}